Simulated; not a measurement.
{"formula": "NiGaCr4Se8", "space_group": "F-43m", "property": "magnetic ordering temperature, exchange couplings and magnons", "method": {"name": "r²SCAN linear response, with a classical Monte Carlo", "program": "The DFT code and UppASD 6.0.2"}, "notes": ["These values belong to the calculated collinear order, which may well not be the real one, and another order would have others.", "The spins are turned slightly, with all the electrons free to relax, and the energy is mapped on E = −Σ J e·e over pairs of unit vectors, so a positive J favours parallel spins.", "The model leaves out anisotropy, which can hold a collinear order against a small gain.", "The Curie–Weiss temperature is much rougher than an ordering temperature, and can have the wrong sign where couplings compete.", "A coupling's neighbours are the number of such pairs that an atom of its first site has, on average.", "The remaining notes are on the crystal's structure and ground state.", "r²SCAN's large moments can open a gap in a chalcogenide or pnictide of Fe, Co or Ni that is really a metal, as FeSe is, though a real gap may also be over twice as wide.", "r²SCAN can choose the wrong magnetic order, or give one to a crystal that really has none."], "caution": "Some of these results are doubtful; see the notes after them.", "structure": {"cell": {"a": 10.452}, "sites": [["Ni", "4a", 0, 0, 0], ["Ga", "4c", 0.25, 0.25, 0.25], ["Cr", "16e", 0.6301, 0.6301, 0.6301], ["Se", "16e", 0.3843, 0.3843, 0.3843], ["Se", "16e", 0.8699, 0.8699, 0.8699]], "relaxed_in": "r²SCAN", "starting_structure": "a guess, made by putting other elements into another crystal's structure, and relaxing or resizing it with learned potentials"}, "values": {"neel_temperature_K": null, "mean_field_temperature_K": null, "curie_weiss_temperature_K": 48, "model_keeps_the_order": false, "magnon_bandwidth_meV": null, "mean_spins_with_what_they_induce_μB": {"Ni": 1.06, "Cr": 2.99}, "chief_couplings": [{"pair": "Cr–Cr", "distance_Å": 3.55, "neighbours": 1, "spins": "parallel", "J_meV": 14.5}, {"pair": "Cr–Cr", "distance_Å": 3.55, "neighbours": 2, "spins": "opposed", "J_meV": 4.6}, {"pair": "Cr–Cr", "distance_Å": 3.85, "neighbours": 3, "spins": "parallel", "J_meV": 6.8}, {"pair": "Cr–Cr", "distance_Å": 7.39, "neighbours": 2, "spins": "parallel", "J_meV": -1.6}, {"pair": "Cr–Cr", "distance_Å": 7.39, "neighbours": 10, "spins": "80% opposed", "J_meV": -1.0}, {"pair": "Cr–Cr", "distance_Å": 8.2, "neighbours": 2, "spins": "parallel", "J_meV": 1.0}, {"pair": "Cr–Cr", "distance_Å": 8.2, "neighbours": 4, "spins": "parallel", "J_meV": -0.5}, {"pair": "Ni–Cr", "distance_Å": 4.32, "neighbours": 8, "spins": "opposed", "J_meV": -15.2}, {"pair": "Ni–Cr", "distance_Å": 4.32, "neighbours": 4, "spins": "parallel", "J_meV": 6.9}, {"pair": "Ni–Cr", "distance_Å": 6.86, "neighbours": 4, "spins": "parallel", "J_meV": -1.0}, {"pair": "Ni–Cr", "distance_Å": 6.86, "neighbours": 8, "spins": "opposed", "J_meV": -0.1}]}, "ground_state": {"method": "r²SCAN", "program": "dft", "energy_above_hull_meV_per_atom": 1, "magnetic_order": "antiferromagnetic"}, "notes_on_the_results": {"notes": ["In this calculation it is an insulator, with a gap of 0.37 eV. That is judged on a k-mesh, between whose points so narrow a gap may close.", "All of one atom's couplings add up to: Ni +148, Cr +64.2 meV. In such a sum each counts as positive where it favours this order. The model fades them out between 7 and 14 Å, and each sum is of the faded ones, though the chief couplings are given whole. Pairs that the crystal's symmetry relates have different couplings in this order, which no Heisenberg model on a rigid lattice would give. One cause may be that the order strains the cell, so that the pairs' lengths differ from those listed by up to 0.11 Å. The couplings are therefore averaged for all but the magnons, and then add up to: Ni +33.8, Cr +25.2 meV. In the model, parallel spins lie 21 meV per spin above this order, with the structure held.", "Cooled in UppASD, the model ends in another collinear order, 18 meV per spin below this order. That gain is 57.3% of the cooled state's energy. In that state the Cr–Cr pairs at 3.55 Å that are opposed in this order have a mean cosine of +1.00, and the Ni–Cr pairs at 4.32 Å that are parallel in this order have a mean cosine of −1.00.", "In a classical Monte Carlo (UppASD) the cooled state orders at 170 K, against 254 K in mean field. Since that state isn't the collinear order that was calculated, neither of its temperatures is given as a value. Couplings from small turns may not hold so far from the calculated order, so they suggest only that turning some spins would lower it.", "The response is on a k-mesh of 64 points, with a smearing of 0.05 eV.", "With the same couplings, quantum spins that all had one S would have mean-field and Curie–Weiss temperatures (S + 1)/S times as large as these classical ones. But the model's moments differ in size, and if the real spins do too, no such factor holds.", "For Cr, Mn, Fe and Ni, r²SCAN's couplings are usually too strong (judging by Alaei et al., arXiv:2504.15764). Classical spins order too low, which partly hides that in the temperature.", "The remaining notes are on the crystal's structure and ground state.", "In its magnetic order, a distortion strains the crystal by up to 1.8% and shifts atoms by up to 0.07 Å, which is averaged out in the structure that is given."]}, "run_times": {"this_property": ["r²SCAN single point (28 atoms, 36 k-points, spin-polarised, light settings): 49 s on 4 vCPUs (AMD EPYC).", "r²SCAN single point with exchange couplings (28 atoms, 64 k-points, spin-polarised): 18 min on 16 vCPUs (Intel Xeon).", "UppASD, classical Heisenberg Monte Carlo temperature scan with the model's ground state and spin waves (10 spins and 1,018 couplings per cell, supercells of some thousands of spins): 3.5 min on 2 vCPUs (AMD EPYC).", "Together these used 5.1 vCPU-hours."]}}